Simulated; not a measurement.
{"material": "amorphous SiO₂/largely crystalline HfO₂ with an oxide layer of Ac", "family": "dipole layers between amorphous silica and largely crystalline hafnia", "design": {"dopant": "Ac", "codopant": null, "share": 50}, "added_cations_1e14_per_cm2": {"Ac": 7.26}, "method": "Learned potentials made this structure. NEP89 quenched the two films, and PET-MAD relaxed them, and then, with every mass set to 25 u, melted the middle of the stack at 5000 K, held it at 3200 K for 4.5 ps, cooled it to 1400 K in 9 ps and then to 100 K, and relaxed it. r²SCAN at 500 eV (PAW, Γ point, dipole correction) then relaxed it for up to 12 steps, towards 0.12 eV/Å. Atoms tagged 0 stayed where the potentials put them, and those tagged 2 moved as one body. The undoped stacks' and crystalline oxides' values were calculated beforehand in the DFT code, with the same PAW files. A threshold shift is the vacuum step of a blank, which is the same stack with a layer of HfO₂, less this stack's.", "check_against_measurements": "This method missed its check: for six elements, differences between mean shifts were 0.32 V off, where 0.25 was allowed and predicting no change gives 0.44. That supports a large change's direction, and not its size. The other quantities are unchecked. No measured shift was compared for Ac.", "limits": "There is no silicon channel, gate metal or fixed charge, and the layer was put at the interface by hand. The potentials have no explicit long-range electrostatics. PET-MAD's energies favour large dipoles more than r²SCAN's do, so it probably exaggerates differences between layers. The slab's free faces can set its gap. The melt's height is fixed by an assumed volume for each oxide, which the added thickness mostly repeats.", "note": "This is one small glass. Its step scatters from glass to glass by 0.6 to 1.2 V, depending on the layer, so only the mean of many is a prediction. A state's shares are as the DFT code divides it among the atoms, and another division would give other shares.", "zero_of_the_shifts": "The blank only adds HfO₂ to HfO₂, which should shift nothing, yet its vacuum step lies 0.26 ± 0.05 V from that of the stack with no layer, for an unknown cause. So the zero of these shifts is unsure by about that much, and those from the blank were mostly more negative than the measured ones.", "threshold_shift_of_all_cells_V": {"mean": -0.705, "standard_error": 0.076, "cells": 128, "mean_from_the_stack_with_no_layer": -0.44}, "r2SCAN": {"vacuum_step_hafnia_less_silica_eV": -0.806, "slab_gap_eV": 4.455, "highest_filled_state_shares": {"O": 0.93, "Si": 0.01, "Hf": 0.02, "Ac": 0.04}, "lowest_empty_state_shares": {"O": 0.66, "Si": 0.1, "Hf": 0.09, "Ac": 0.15}, "threshold_shift_V": -1.197, "largest_force_left_eV_per_angstrom": 0.058, "dopants": {"Ac": {"effective_coordination_number": 6.66, "oxygen_bond_angstrom": 2.569, "share_of_its_oxygens_on_Si": 0.54, "share_of_its_oxygens_on_Hf": 0.62}}, "Si_O_Si_bridges": 40, "oxygens_on_one_Si": 16, "O_O_bonds": 0}, "structure_from_the_learned_potentials": {"cell_angstrom": [10.5, 10.5, 30.0], "elements": "O O Si O Si Si Si O O O O Si O O O O O O O Si O Si O Si O Si Si O O Si O Si O O O O O Si O O Si O Si Si O O Si O O O O Si Si O O O Si O Si O O O O O O O O Si O Si Si O Hf O O Hf O Hf O O Hf O Hf O O O O O Hf Hf O O Hf O O O O Hf O O Hf O O O O O O O Hf Hf O O O O Hf O Hf O Hf Hf O O Hf Hf Hf O O Hf O O Hf O Hf O O O O Hf O Hf O O O O O O O Ac O Ac O Ac Ac O O O O O Ac O Ac O Ac Ac", "tags": "01110001101101101001010101101101101111000100010111111011000110001001110122111111122221211221121121211211112212212122222112221121222221112211212111111111111111111111", "positions_angstrom": [[1.367, 3.552, 9.096], [5.414, 1.992, 13.418], [8.392, 5.154, 10.346], [4.852, 10.356, 12.063], [2.68, 0.043, 7.301], [1.785, 3.06, 7.6], [7.221, 2.867, 5.985], [6.328, 2.984, 15.78], [8.329, 7.208, 13.829], [1.906, 1.447, 7.533], [7.818, 0.838, 11.25], [2.332, 7.141, 11.376], [5.672, 4.278, 8.688], [10.216, 1.252, 15.794], [5.32, 2.311, 10.72], [3.459, 10.0, 8.647], [2.507, 0.139, 13.955], [0.466, 3.497, 6.675], [2.461, 7.602, 8.627], [10.065, 10.402, 16.675], [6.526, 1.433, 5.584], [9.152, 5.992, 14.665], [8.234, 2.994, 7.337], [7.387, 7.277, 12.479], [9.153, 5.465, 6.607], [5.833, 3.783, 10.286], [4.757, 1.433, 12.003], [6.089, 9.77, 6.818], [7.46, 3.841, 10.588], [6.603, 2.776, 14.191], [8.081, 5.749, 8.925], [0.334, 9.408, 10.975], [3.152, 1.812, 12.014], [5.876, 3.805, 6.198], [0.155, 6.635, 15.07], [1.104, 8.179, 11.68], [1.792, 5.875, 10.508], [1.032, 4.435, 10.41], [10.291, 7.312, 7.92], [7.688, 7.738, 7.395], [4.943, 3.433, 7.508], [8.673, 0.127, 17.445], [8.811, 6.591, 7.728], [9.366, 3.856, 6.455], [3.839, 0.305, 6.153], [3.579, 8.064, 10.76], [5.399, 0.698, 6.55], [1.189, 3.66, 11.777], [10.065, 8.955, 15.922], [5.156, 4.834, 11.352], [9.624, 4.691, 13.839], [5.421, 5.095, 12.959], [7.766, 9.844, 10.714], [5.242, 8.067, 8.608], [8.082, 6.235, 11.478], [2.26, 8.312, 15.372], [3.756, 8.474, 9.179], [8.5, 3.417, 5.065], [6.584, 8.789, 7.985], [0.895, 0.307, 11.672], [5.92, 6.7, 13.031], [1.533, 9.385, 7.004], [3.312, 3.668, 7.298], [7.314, 9.8, 9.034], [9.598, 3.953, 19.051], [0.505, 9.265, 9.397], [5.182, 1.82, 7.74], [0.81, 7.863, 15.949], [9.258, 9.254, 11.118], [1.92, 1.078, 12.744], [1.046, 8.33, 8.183], [7.003, 8.66, 11.701], [8.392, 9.698, 23.4], [4.894, 0.633, 24.928], [1.013, 2.041, 13.672], [3.427, 7.362, 17.035], [2.859, 6.731, 12.823], [3.158, 8.05, 20.755], [1.352, 3.798, 21.04], [3.016, 9.234, 19.03], [8.433, 0.172, 19.599], [10.139, 5.566, 23.119], [1.387, 4.447, 23.404], [3.142, 0.31, 23.116], [3.14, 5.557, 23.11], [1.099, 0.008, 17.309], [10.142, 0.315, 23.108], [4.877, 9.402, 21.184], [1.887, 1.263, 15.683], [6.642, 7.033, 24.501], [1.39, 0.632, 24.929], [6.768, 6.789, 19.245], [5.012, 5.553, 19.505], [1.387, 3.074, 24.878], [3.632, 1.268, 16.646], [10.294, 1.336, 19.543], [4.886, 3.075, 24.882], [8.285, 5.506, 19.798], [3.139, 3.031, 22.922], [4.28, 4.702, 13.999], [6.587, 8.202, 20.837], [8.389, 5.886, 24.935], [1.373, 6.921, 20.763], [10.047, 9.306, 19.33], [7.075, 1.67, 18.872], [1.247, 7.482, 17.451], [10.14, 8.288, 22.922], [6.64, 8.287, 22.918], [6.654, 2.785, 20.72], [10.141, 7.036, 24.507], [4.891, 5.884, 24.924], [4.973, 1.739, 20.664], [10.142, 3.039, 22.921], [8.312, 1.631, 21.09], [3.142, 7.03, 24.497], [3.141, 8.283, 22.913], [10.142, 1.782, 24.502], [6.642, 0.314, 23.111], [6.642, 1.78, 24.506], [3.297, 2.95, 20.769], [2.566, 1.444, 19.689], [8.392, 0.632, 24.928], [1.391, 9.697, 23.4], [3.141, 1.78, 24.506], [9.982, 2.866, 20.79], [4.905, 6.907, 20.997], [8.39, 8.327, 24.874], [1.331, 10.408, 19.402], [4.89, 8.325, 24.872], [8.393, 3.074, 24.876], [4.89, 4.442, 23.403], [6.642, 5.562, 23.112], [8.391, 4.449, 23.406], [2.762, 5.71, 16.258], [3.573, 4.042, 19.035], [8.346, 6.897, 21.253], [1.393, 8.326, 24.873], [4.892, 9.696, 23.4], [6.674, 4.241, 19.214], [10.103, 7.934, 20.809], [1.393, 5.885, 24.93], [1.435, 9.481, 21.227], [6.636, 3.035, 22.925], [1.914, 3.198, 15.904], [8.336, 5.733, 16.044], [8.043, 2.077, 14.215], [9.729, 6.656, 19.126], [8.433, 2.732, 16.943], [8.327, 9.441, 21.258], [1.731, 4.714, 13.961], [6.748, 4.218, 13.397], [9.326, 2.454, 12.302], [4.803, 0.365, 18.689], [8.385, 4.161, 21.309], [3.347, 6.735, 19.034], [6.815, 9.367, 19.098], [4.945, 8.458, 16.141], [5.164, 6.055, 17.377], [7.036, 7.619, 16.988], [9.895, 4.628, 10.396], [1.233, 5.404, 18.754], [4.95, 4.236, 21.233], [4.113, 8.754, 13.669], [4.202, 3.794, 16.557]]}, "structure_after_r2SCAN": {"cell_angstrom": [10.5, 10.5, 30.0], "elements": "O O Si O Si Si Si O O O O Si O O O O O O O Si O Si O Si O Si Si O O Si O Si O O O O O Si O O Si O Si Si O O Si O O O O Si Si O O O Si O Si O O O O O O O O Si O Si Si O Hf O O Hf O Hf O O Hf O Hf O O O O O Hf Hf O O Hf O O O O Hf O O Hf O O O O O O O Hf Hf O O O O Hf O Hf O Hf Hf O O Hf Hf Hf O O Hf O O Hf O Hf O O O O Hf O Hf O O O O O O O Ac O Ac O Ac Ac O O O O O Ac O Ac O Ac Ac", "tags": "01110001101101101001010101101101101111000100010111111011000110001001110122111111122221211221121121211211112212212122222112221121222221112211212111111111111111111111", "positions_angstrom": [[1.367, 3.552, 9.096], [5.194, 1.846, 13.205], [8.351, 5.099, 10.333], [4.84, 10.234, 11.713], [2.68, 0.043, 7.301], [1.785, 3.06, 7.6], [7.221, 2.867, 5.985], [6.111, 2.779, 15.572], [8.139, 7.052, 13.864], [1.906, 1.447, 7.533], [7.772, 0.739, 11.262], [2.263, 7.119, 11.319], [5.672, 4.278, 8.688], [10.019, 1.05, 15.286], [5.281, 2.247, 10.545], [3.459, 10.0, 8.647], [2.42, 0.034, 13.733], [0.466, 3.497, 6.675], [2.461, 7.602, 8.627], [9.889, 10.271, 16.25], [6.526, 1.433, 5.584], [8.999, 5.782, 14.583], [8.234, 2.994, 7.337], [7.279, 7.164, 12.461], [9.153, 5.465, 6.607], [5.793, 3.737, 10.251], [4.663, 1.297, 11.738], [6.089, 9.77, 6.818], [7.41, 3.799, 10.561], [6.393, 2.6, 13.989], [8.081, 5.749, 8.925], [0.243, 9.376, 10.964], [3.048, 1.613, 11.648], [5.876, 3.805, 6.198], [-0.014, 6.453, 14.963], [1.102, 8.219, 11.685], [1.621, 5.938, 10.407], [0.979, 4.443, 10.38], [10.291, 7.312, 7.92], [7.688, 7.738, 7.395], [4.943, 3.433, 7.508], [8.546, -0.012, 17.095], [8.811, 6.591, 7.728], [9.366, 3.856, 6.455], [3.839, 0.305, 6.153], [3.547, 8.016, 10.735], [5.399, 0.698, 6.55], [1.208, 3.681, 11.723], [9.914, 8.797, 15.573], [5.022, 4.766, 11.253], [9.466, 4.547, 13.677], [5.279, 4.993, 12.862], [7.698, 9.758, 10.731], [5.242, 8.067, 8.608], [8.049, 6.177, 11.465], [2.122, 8.145, 15.137], [3.756, 8.474, 9.179], [8.5, 3.417, 5.065], [6.584, 8.789, 7.985], [0.671, 0.33, 11.631], [5.797, 6.583, 12.945], [1.533, 9.385, 7.004], [3.312, 3.668, 7.298], [7.314, 9.8, 9.034], [9.424, 3.723, 18.714], [0.505, 9.265, 9.397], [5.182, 1.82, 7.74], [0.671, 7.743, 15.736], [9.182, 9.1, 11.047], [1.879, 1.026, 12.572], [1.046, 8.33, 8.183], [6.939, 8.572, 11.727], [8.228, 9.457, 23.035], [4.73, 0.393, 24.562], [1.157, 2.096, 13.551], [3.266, 7.318, 16.868], [2.813, 6.633, 12.72], [2.978, 7.828, 20.41], [1.19, 3.555, 20.699], [2.886, 8.972, 18.59], [8.3, -0.031, 19.254], [9.975, 5.325, 22.753], [1.223, 4.206, 23.039], [2.978, 0.069, 22.75], [2.976, 5.316, 22.744], [0.892, -0.075, 16.95], [9.978, 0.074, 22.742], [4.717, 9.187, 20.818], [1.702, 1.256, 15.476], [6.478, 6.792, 24.135], [1.226, 0.391, 24.563], [6.591, 6.573, 18.957], [4.84, 5.367, 19.229], [1.223, 2.833, 24.513], [3.489, 1.207, 16.314], [10.176, 1.1, 19.241], [4.722, 2.835, 24.517], [8.114, 5.29, 19.448], [2.975, 2.791, 22.557], [4.142, 4.583, 13.89], [6.424, 7.997, 20.485], [8.225, 5.645, 24.569], [1.19, 6.717, 20.442], [9.888, 9.096, 18.983], [6.933, 1.451, 18.546], [1.064, 7.442, 17.261], [9.976, 8.048, 22.556], [6.476, 8.046, 22.552], [6.496, 2.559, 20.341], [9.977, 6.795, 24.141], [4.727, 5.643, 24.558], [4.819, 1.53, 20.287], [9.978, 2.798, 22.555], [8.16, 1.41, 20.749], [2.978, 6.79, 24.132], [2.977, 8.042, 22.548], [9.978, 1.541, 24.137], [6.478, 0.074, 22.745], [6.478, 1.539, 24.14], [3.132, 2.702, 20.403], [2.428, 1.18, 19.33], [8.228, 0.391, 24.563], [1.227, 9.456, 23.034], [2.977, 1.54, 24.141], [9.828, 2.648, 20.431], [4.746, 6.696, 20.722], [8.226, 8.087, 24.508], [1.182, 10.165, 19.018], [4.726, 8.084, 24.506], [8.229, 2.833, 24.51], [4.726, 4.202, 23.038], [6.478, 5.321, 22.747], [8.227, 4.208, 23.04], [2.531, 5.621, 16.144], [3.399, 3.85, 18.75], [8.189, 6.657, 20.923], [1.229, 8.085, 24.507], [4.728, 9.456, 23.034], [6.486, 4.03, 18.848], [9.933, 7.692, 20.429], [1.229, 5.644, 24.564], [1.314, 9.273, 20.856], [6.472, 2.794, 22.56], [1.536, 3.137, 15.988], [8.221, 5.401, 15.946], [7.829, 1.908, 14.022], [9.536, 6.447, 18.767], [8.287, 2.598, 16.617], [8.161, 9.22, 20.908], [1.608, 4.712, 13.908], [6.579, 4.066, 13.244], [9.297, 2.36, 12.259], [4.674, 0.156, 18.267], [8.216, 3.941, 20.956], [3.159, 6.499, 18.799], [6.696, 9.147, 18.738], [4.793, 8.476, 16.015], [4.969, 5.991, 17.112], [6.908, 7.499, 16.723], [9.837, 4.535, 10.352], [1.074, 5.156, 18.318], [4.791, 4.012, 20.901], [4.056, 8.732, 13.516], [4.048, 3.709, 16.34]]}, "run_times": ["melt and quench of 2 cells with the learned potential PET-MAD, 64 runs (164 atoms): 2,915 to 5,634 s each on 4 vCPUs (AMD EPYC, Intel Xeon).", "r²SCAN relaxation, 128 runs (164 atoms): 361 to 2,056 s each on 16 vCPUs (AMD EPYC, Intel Xeon).", "HSE06 single point, 4 runs (164 atoms): 862 to 1,192 s each on 16 vCPUs (AMD EPYC)."]}